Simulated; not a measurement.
{"formula": "Mn3Ge", "space_group": "P6_3/mmc", "property": "relaxed structure and ground state", "method": {"name": "r²SCANh", "program": "dft", "in_general": "The crystal is relaxed with density functional theory in a plane-wave PAW code, using r²SCANh, a hybrid of r²SCAN with a tenth of exact exchange, with spin. DFT starts from a learned potential's guess (PET-MAD or PET-OMat) where that lies near the starting structure, and from the starting structure too where the guess goes far. A few collinear magnetic orders are tried wherever a moment survives, and the relaxation keeps the starting symmetry unless such an order lowers it. All this is at 0 K, for perfectly ordered crystals, without zero-point energy, spin–orbit coupling, a Hubbard U or long-range dispersion forces. Here r²SCAN relaxes each crystal first and searches its magnetic orders. r²SCANh then relaxes it again on a coarser k-mesh, and its energy is corrected to the usual mesh by the change that r²SCAN shows between the two. That leaves an error of about 2 meV per atom in an insulator, and up to 20 in a metal. Where both functionals give a crystal no moments and a gap of over 0.15 eV, and r²SCAN shows that the coarser mesh displaces its structure, that is corrected in the same way.", "caveats": ["In a magnetic alloy or element, r²SCANh has several states of the d orbitals, and one of lower symmetry may lie below this one. In our tests in HSE06 one did in four of eight such metals, by 0.04 to 0.21 eV per atom. Opposed spins can themselves lower the symmetry and reach such a state, so the difference between the two orders may be off by as much.", "Real crystals have a little extra Mn on the Ge sites. This is the ideal Mn₃Ge."]}, "notes": ["In a magnetic alloy or element, r²SCANh has several states of the d orbitals, and one of lower symmetry may lie below this one. In our tests in HSE06 one did in four of eight such metals, by 0.04 to 0.21 eV per atom. Opposed spins can themselves lower the symmetry and reach such a state, so the difference between the two orders may be off by as much.", "r²SCANh began from r²SCAN's result, and ran on a coarser k-mesh. Its energy is corrected to the usual mesh by the change that r²SCAN shows between the two, which in a metal leaves it uncertain by 5 to 20 meV per atom."], "structure": {"cell": {"a": 5.649, "c": 4.487}, "sites": [["Mn", "6h", 0.8332, 0.6664, 0.25], ["Ge", "2c", "1/3", "2/3", 0.25]], "relaxed_in": "r²SCANh", "starting_structure": "a calculated one from the Materials Project", "before_relaxation": {"space_group": "P6_3/mmc", "cell": {"a": 5.178, "c": 4.178}, "sites": [["Mn", "6h", 0.8387, 0.6774, 0.25], ["Ge", "2c", "1/3", "2/3", 0.25]]}}, "values": {"volume_Å3_per_atom": 15.5, "density_g_per_cm3": 6.36, "formation_energy_eV_per_atom": -0.082, "band_gap_eV": 0.0, "magnetic_order": "ferrimagnetic", "net_spin_moment_μB_per_formula_unit": 3.97, "largest_atomic_spin_moment_μB": 4.16}, "notes_on_the_results": {"notes": ["Relaxed Mn₃Ge: space group P6_3/mmc, 8 atoms in the primitive cell, 15.50 Å³ per atom, 6.36 g/cm³", "Neighbours: Mn has 4 Ge (2 at 2.77 and 2 at 2.82 Å) and 8 Mn (4 at 2.77, 2 at 2.82 and 2 at 2.83 Å) [anticuboctahedron]. Ge has 12 Mn (6 at 2.77 and 6 at 2.82 Å) [anticuboctahedron]. The shortest Ge–Ge distance is 3.96 Å.", "Formation energy: −0.082 eV per atom, from antiferromagnetic δ-Mn (space group Im-3m, not its usual form) and Ge (space group Fd-3m).", "Magnetism: ferrimagnetic, with a net moment of 3.97 μB per formula unit (μ₀M = 0.747 T). Spins are opposed in 2/3 of the Mn–Mn pairs at 2.77 Å and in 2/3 at 2.82 Å. The moments within atomic spheres, whose radii are about 0.4 of each atom's shortest bond and so grow with it, are Mn 4.08 and −4.16; Ge −0.06 μB. r²SCAN searched the magnetic orders from 14 collinear starts, and its best with opposed spins was then relaxed in r²SCANh, as were parallel spins. In r²SCANh it lies 67 meV per Mn below them, give or take 27 on these k-meshes. In r²SCAN itself, the best order with opposed spins lies 88 meV per Mn below parallel spins.", "This order strains the crystal by up to 0.5% and shifts atoms by up to 0.06 Å, which is averaged out in the structure above.", "r²SCAN had relaxed the crystal to 13.66 Å³ per atom.", "Band gap (r²SCANh): none, so it is a metal."], "on_the_method": {"caveats": ["Its ground state is ferrimagnetic by opposed spins, unequal in size or number, on sites that are all alike in the starting structure."]}}, "run_times": {"this_calculation": ["r²SCAN single point, 14 runs (8 atoms, spin-polarised): from 20 s (150 k-points) to 1.9 min (392 k-points, light settings) on 4 vCPUs, summing to 15 min.", "r²SCAN single point, 10 runs (spin-polarised): from 13 s (16 atoms, 192 k-points, light settings) to 41 s (16 atoms, 550 k-points) on 16 vCPUs, summing to 4.1 min.", "r²SCAN relaxation, 4 runs (spin-polarised): from 29 s (8 atoms, 441 k-points, 5 steps) to 2.3 min (16 atoms, 180 k-points, 9 steps) on 16 vCPUs, summing to 5.8 min.", "r²SCANh single point, 4 runs (8 atoms, 150 k-points, spin-polarised): 68 s to 6.3 min each on 16 vCPUs, summing to 11 min.", "r²SCANh relaxation, 3 runs (8 atoms, spin-polarised): from 4.9 min (150 k-points, 6 steps) to 18 min (150 k-points, 9 steps) on 16 vCPUs, summing to 28 min.", "Together these used 14 vCPU-hours."]}}